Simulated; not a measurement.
{"formula": "Y2Au3Ga", "space_group": "Pmm2", "property": "plasma frequency and Fermi velocity", "method": {"name": "r²SCAN", "program": "The DFT code and BoltzTraP2 26.3.1", "known_error": "In our tests on 28 metals, its plasma frequencies missed the measured ones by 13% in the median and were mostly too high, most of all in the magnets Fe and FeSn, at 1.7 and 2.6 times the measured."}, "notes": ["BoltzTraP2 interpolated the bands from 680 irreducible k-points. The sums over the Fermi surface are at 300 K, without spin–orbit coupling. The plasma frequency is Drude's, unscreened. All electrons are taken to have one mean free path λ, which isn't calculated. Correlations that make electrons heavier are left out."], "values": {"plasma_frequency_eV": 4.19, "rms_fermi_velocity_1e5_m_per_s": 5.52, "resistivity_times_mean_free_path_1e-16_ohm_m2": 16.8, "lowest_plasma_frequency_eV": 3.59, "highest_plasma_frequency_eV": 4.8, "resistivity_times_mean_free_path_along_best_axis_1e-16_ohm_m2": 13.1, "resistivity_times_mean_free_path_along_worst_axis_1e-16_ohm_m2": 24.8}, "structure": {"cell": {"a": 3.491, "b": 4.535, "c": 8.037}, "sites": [["Y", "1a", 0, 0, 0], ["Y", "1b", 0, 0.5, 0.4828], ["Au", "1c", 0.5, 0, 0.3314], ["Au", "1c", 0.5, 0, 0.6729], ["Au", "1d", 0.5, 0.5, 0.1381], ["Ga", "1d", 0.5, 0.5, 0.8177]], "relaxed_in": "r²SCAN", "starting_structure": "a calculated one from the Alexandria database"}, "ground_state": {"method": "r²SCAN", "program": "dft", "energy_above_hull_meV_per_atom": 43, "magnetic_order": "none"}, "notes_on_the_results": {"notes": ["The plasma frequency is 4.80 eV along a, 4.08 along b and 3.59 along c, with a root mean square of 4.19. On their own k-mesh, these sums have 0.47 states per eV and atom at the Fermi level.", "The resistivity times λ is 13.1 × 10⁻¹⁶ Ω m² along a, 16.0 along b and 24.8 along c, with a harmonic mean of 16.8."]}, "run_times": {"this_property": ["r²SCAN single point with band energies (6 atoms, 336 k-points, bands at 112 k-points): 18 s on 4 vCPUs (AMD EPYC).", "r²SCAN single point with band energies, 4 runs (6 atoms, 336 k-points): from 9 s (bands at 273 k-points) to 18 s (bands at 680 k-points) on 16 vCPUs (AMD EPYC), summing to 53 s.", "BoltzTraP2, band interpolation and Boltzmann transport, 3 runs (6 atoms, 7 bands): from 7 s (112 irreducible k-points) to 14 s (680 irreducible k-points) on 4 vCPUs (AMD EPYC), summing to 32 s.", "Together these used 17 vCPU-minutes."]}}